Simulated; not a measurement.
{"formula": "Li5Ni5Sn2O12", "space_group": "C2", "property": "refractive index and optical absorption", "method": {"name": "r²SCAN+U by independent particles, moved to HSE06's gap, without excitons, local fields, phonons or spin–orbit coupling", "program": "dft", "known_error": "We have no test on magnets, and in our tests on 54 other crystals with direct gaps over 1.2 eV, it missed the refractive index measured below the gap by 3% on average."}, "notes": ["The onsets share the error of HSE06's gap. In our tests on 44 magnetic insulators of 3d metals, HSE06 missed the measured gap, mostly an edge of absorption, by 0.7 eV on average, and was usually too wide.", "The remaining notes are on the crystal's structure and ground state.", "In our tests on oxides of divalent Mn or Ni, the gap in r²SCAN with a U was mostly too narrow, by up to 1.8 eV.", "r²SCAN+U can choose the wrong magnetic order, or give one to a crystal that really has none."], "caution": "Some of these results are doubtful; see the notes after them.", "values": {"refractive_index_at_long_wavelengths": 2.14, "electronic_permittivity": 4.56, "refractive_index_at_589_nm": 2.47, "refractive_index_at_589_nm_by_polarisation": {"at 34° from a": 2.01, "at 23° from c": 2.62, "along b": 2.73}, "birefringence_at_long_wavelengths": 0.276, "birefringence_at_589_nm": 0.714, "abbe_number": null, "onset_of_direct_absorption_at_1_per_μm_eV": 2.04, "onset_above_band_gap_eV": 0.08, "onset_of_direct_absorption_at_10_per_μm_eV": 2.51, "direct_absorption_at_589_nm_per_μm": 2.4, "efficiency_of_an_ideal_solar_cell_0.5_μm_thick_by_direct_absorption_percent": 21.0}, "structure": {"cell": {"a": 5.155, "b": 8.952, "c": 9.855, "beta": 100.76}, "sites": [["Li", "2a", 0, 0, 0], ["Li", "4c", 0.2482, 0.4755, 0.2511], ["Li", "4c", 0.2485, 0.8381, 0.2456], ["Ni", "2a", 0, 0.3352, 0], ["Ni", "2b", 0, 0.4912, 0.5], ["Ni", "2b", 0, 0.8249, 0.5], ["Ni", "4c", 0.2489, 0.1599, 0.2474], ["Sn", "2a", 0, 0.668, 0], ["Sn", "2b", 0, 0.1581, 0.5], ["O", "4c", 0.1081, 0.4962, 0.8831], ["O", "4c", 0.113, 0.1817, 0.886], ["O", "4c", 0.123, 0.6571, 0.38], ["O", "4c", 0.1259, -0.0018, 0.3767], ["O", "4c", 0.1248, 0.8208, 0.8735], ["O", "4c", 0.1282, 0.3199, 0.3798]], "relaxed_in": "r²SCAN+U (U = 2.4 eV on Ni)", "starting_structure": "a calculated one from the Materials Project"}, "ground_state": {"method": "r²SCAN+U", "program": "dft", "energy_above_hull_meV_per_atom": 16, "magnetic_order": "antiferromagnetic"}, "notes_on_the_results": {"notes": ["Every transition is moved up by 1.27 eV, which makes the least direct gap 1.99 eV, as in HSE06. The band gap in HSE06 is 1.96 eV, and without phonons nothing is absorbed between the two.", "The transition across r²SCAN+U's least direct gap is forbidden or nearly so: its Kane energy 2|p|²/m is under 0.01 eV. No transition at that point up to 3.0 eV higher has a mean Kane energy of 1 eV.", "Some polarisation reaches 1 per μm at 1.99 eV, and at 2.09 eV all of them do, a spread of 0.10 eV. The first polarisation lies at 37° from a and the last along b, 90° apart.", "Up to 9 eV, the mean ε₂, smoothed by 0.1 eV, has peaks of 4.1 at 2.8 eV and 3.6 at 6.1 eV.", "Light of 589 nm lies above the direct gap, so the index there is the real part of a complex one, which we haven't tested and which can change fast with the wavelength. The mean index rises by 0.2744 from 656 to 486 nm, for an Abbe number of 5.4, which doesn't count, since the crystal absorbs at or near those wavelengths.", "Sunlight (AM1.5G) offers 15.5 mA/cm² above the band gap of 1.96 eV, of which a film 500 nm thick on a mirror, with no reflection at its front, absorbs 13.8. With only the radiative loss of a perfect absorber with that gap, a film's efficiency would be 21.0%. That is as uncertain as the absorption near the edge.", "The shift exceeds the gap that it corrects, so the strength of the absorption near the edge is uncertain. Where that absorption is strong, the index is uncertain too, even at long wavelengths. In a magnet one shift for all transitions is crude, and those within an ion's own shell, which colour many such crystals, are missing."]}, "run_times": {"this_property": ["HSE06 single point with band energies (48 atoms, 16 k-points, bands at 6 k-points, spin-polarised): 2.0 min on 32 vCPUs (AMD EPYC).", "r²SCAN+U single point with independent-particle optics (48 atoms, 120 k-points, 60-point k-mesh for the optics, 367 bands, k·p interpolation between the k-points, spin-polarised): 15 min on 16 vCPUs (Intel Xeon).", "r²SCAN+U single point with independent-particle optics (48 atoms, 120 k-points, 1 k-point for the optics, 107 empty bands, spin-polarised): 13 min on 16 vCPUs (Intel Xeon).", "Together these used 8.5 vCPU-hours."]}}